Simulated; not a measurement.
{"property": "core-level binding energies and their shifts (XPS)", "surface": "bare Ir(111)", "species": "Si2Cl6 (hexachlorodisilane), adsorbed whole. No atom of it is within bonding distance of the surface, and it has no ordinary hydrogen bond.", "structure_from": "r²SCAN+rVV10 in our DFT code relaxed it, after a search with a learned potential. It's the lowest structure found in which the adsorbate stays whole, but the search also met a lower product of a reaction. In that functional it lies at -0.80 eV from the clean slab and the free adsorbate.", "series": ["Core levels after adsorption of Si2Cl6 on the close-packed faces of bare metals, changing the metal"], "slab": "The slab was cut from the bulk crystal, with 4 atomic layers. The lowest 2 are held at the bulk's places. Here its cell has 64 Ir, 2 Si and 6 Cl in all, on 1.02 nm², which makes 0.98 of the added species per nm².", "definition": "A binding energy is the energy that takes one electron out of that atom's core shell, with the other electrons relaxed and the nuclei held, as in the main line of an X-ray photoelectron spectrum (XPS). It counts from the Fermi level. For a shift from a gas, the clean face's work function is added. A shift is this line less the other, so that a positive one is a higher binding energy. Its initial-state part is the change in the depth of the shell's Kohn–Sham level without a hole, and its final-state part is the rest, which is negative where the hole is better screened. Satellites, multiplets and vibrations are left out.", "method": "Plane-wave PAW DFT in VASP 6.6.1, in r²SCAN, RPBE and PBEsol, all on that one structure, with a cutoff of 450 eV, real-space projectors, Gaussian smearing of 0.15 eV, a shifted 3×3 mesh, and the Coulomb kernel cut off across the vacuum. The PAW files are Ir, Si_GW and Cl_GW. Each energy is the difference of two self-consistent total energies, with and without the hole (ΔSCF). The hole is spherical and has no spin, and the rest of the core is frozen. The runs have no spin. The electron goes to the Fermi level. Our own classical correction, for a charge and its mirror image with the calculated dipole, takes out the repulsion of the hole's periodic images. Charges are Bader's, from critic2, and count the hole's own. They're only a rough guide to a shift, since a hole makes its atom's basin swell, and the border between two atoms of one element moves easily. So a species' gain of Bader electrons overstates what the hole draws from the slab, most of all where its atom is bonded to the surface. A bond here is a distance within about 0.4 Å of the sum of two covalent radii.", "scale": "The calculation gives only differences, so each functional is made to match one measured line of each element, which no shift depends on: Si 2p3/2 at 107.1 eV in SiH4 gas (our estimate from the 107.3 eV that Ozaki et al., 2016 give for Si 2p, which we take for the doublet's centre); Cl 2p3/2 at 207.39 eV in HCl gas (as given by Beach, 1985); Ir 4f7/2 at 60.8 eV from the Fermi level in iridium (as given by the X-Ray Data Booklet).", "known_errors": "Our lab check was on faces of metals, clean and with atoms or small molecules. r²SCAN missed 19 measured shifts of the substrate's own top atoms by 0.07 eV on average, or 20% of their mean size (RPBE by 0.06 eV and PBEsol by 0.06 eV), and by 0.1 at most, and had the right sign in 15 of the 15 of 0.2 eV or more. It missed 34 binding energies by 0.20 eV on average, or 0.05% (RPBE by 0.26 eV and PBEsol by 0.27 eV), and by 0.7 at most. In a change of those from one species or surface to another it missed by 0.29 eV, or 23% of the changes' mean size. That met our own marks. It had no case like this one, with such a species on this sort of substrate, so these values' errors may be larger. On the molecules by which we chose the PAW files, r²SCAN's shifts differed on average from those of all-electron PySCF, whose whole core relaxes, by 0.18 eV for Si (7%; 6 molecules; 0.11 eV in the final-state part alone) and 0.09 eV for Cl (3%; 7 molecules; 0.03 eV in the final-state part alone). No all-electron calculation has tested the frozen core of Ir. In tests on Al, Cu or Ru, a line moved by 0.02 eV on average and 0.07 at most with the holes twice as far apart, at the same coverage (6 holes, in PBEsol); by 0.01 eV on average and 0.02 at most with a finer k-mesh (6 holes, in PBEsol); by 0.04 eV on average and 0.14 at most with a cutoff of 600 eV and exact projectors (6 holes, in r²SCAN). At the top of a tall species the holes' distance moved one by 0.11 eV. No thicker slab of a metal was tested. No shift of a surface species from a free molecule was checked against measurements, and such a one also has the error of the face's vacuum level. The lines are for this coverage, and include the field of the species in the other cells. In three PBEsol tests outside metals, a quarter of the coverage moved a line by 0.14 to 0.37 eV, or 14 to 27% of the species' change to the vacuum level. A line also depends on its structure: bonds 0.02 Å shorter moved one molecule's Hf 4f by 0.22 eV.", "substrate": {"about": "Its own lines are of a hole in a supercell of 64 atoms of the bulk crystal, at the slab's calculated lattice. The scales' crystals have lattices of their own, so even a pure metal's line can differ a little from the one that sets its scale.", "binding_energy_eV": {"Ir 4f7/2": {"r²SCAN": 60.81, "RPBE": 60.81, "PBEsol": 60.81}}, "clean_face's_work_function_eV": {"r²SCAN": 5.56, "RPBE": 5.35, "PBEsol": 5.64}, "work_function_with_the_species_in_r²SCAN_eV": 5.1}, "lines": [{"line": "Si 2p3/2", "atom": "Si1", "which_is": "Si in Si2Cl6 (which has no bond to the surface), bonded to 3 Cl and Si", "atoms_like_it_with_itself": 2, "bond_lengths_ang": {"Cl": [2.03, 2.04, 2.04], "Si": [2.36]}, "height_over_the_clean_face's_outermost_heavy_atom_ang": 4.3, "doubt": "The hole draws much of an electron from the slab, although its species has no bond to the surface. That state may be weak in a spectrum, whose main line would then lie higher.", "binding_energy_eV": {"r²SCAN": 102.67, "RPBE": 102.5, "PBEsol": 102.41}, "shifts": [{"from": "free Si2Cl6's Si bonded to 3 Cl and Si", "eV": {"r²SCAN": -0.95, "RPBE": -1.09, "PBEsol": -1.0}, "initial-state_part_in_r²SCAN_eV": 0.57, "final-state_part_in_r²SCAN_eV": -1.52}], "in_r²SCAN": {"bader_charge_without_and_with_the_hole_e": [2.18, 1.26], "species'_gain_of_bader_electrons_with_the_hole": 0.54, "correction_for_the_hole's_images_already_included_eV": -0.1}}, {"line": "Cl 2p3/2", "atom": "Cl2", "which_is": "Cl in Si2Cl6 (which has no bond to the surface), bonded to Si", "atoms_like_it_with_itself": 6, "bond_lengths_ang": {"Si": [2.04]}, "height_over_the_clean_face's_outermost_heavy_atom_ang": 3.4, "binding_energy_eV": {"r²SCAN": 199.82, "RPBE": 199.8, "PBEsol": 199.68}, "shifts": [{"from": "free Si2Cl6's Cl bonded to Si", "eV": {"r²SCAN": -1.08, "RPBE": -1.18, "PBEsol": -1.1}, "initial-state_part_in_r²SCAN_eV": 0.53, "final-state_part_in_r²SCAN_eV": -1.61}], "in_r²SCAN": {"bader_charge_without_and_with_the_hole_e": [-0.73, -0.04], "species'_gain_of_bader_electrons_with_the_hole": 0.35, "range_of_the_like_atoms'_initial-state_shifts_from_this_one_eV": [-0.08, 0.11], "correction_for_the_hole's_images_already_included_eV": -0.12}}], "agreement_of_the_functionals": {"shifts_whose_sign_they_agree_on": 2, "shifts_whose_sign_they_disagree_on": 0, "their_mean_span": "0.12 eV, or 12% of the shifts' mean size"}, "structure": {"about": "In Å, with z along the outward normal. The atoms with lines are numbered, and the rest of the species and the slab's nearest atoms follow.", "cell_ang": [[10.844, 0.0, 0.0], [-5.422, 9.391, 0.0], [0.0, 0.0, 23.0]], "atoms": ["Si1 0.00 0.00 0.00", "Cl2 -0.21 -1.82 -0.89", "Cl -3.46 0.10 -1.09", "Si -2.03 1.19 -0.11", "Cl -2.70 1.57 1.77", "Cl -1.79 2.98 -1.08", "Cl 1.50 1.04 -0.90", "Cl 0.48 -0.28 1.96", "Ir -3.35 0.39 -4.29", "Ir -2.00 2.74 -4.29", "Ir 2.07 0.39 -4.30", "Ir 0.71 -1.96 -4.30"]}, "run_times": ["the ground state of a slab in VASP, in PBEsol and then RPBE and then r²SCAN (72 atoms): 1,892 s on 16 vCPUs (AMD EPYC).", "a core hole of a slab in VASP, in PBEsol and then RPBE and then r²SCAN, 2 runs (72 atoms): 2,277 to 3,536 s each on 16 vCPUs (AMD EPYC, Intel Xeon)."]}